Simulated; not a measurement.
{"reaction": "Sn(nPr)4 → SnH(nPr)3 + propene", "what": "β-Hydride elimination from nPr in tetrapropyltin, in the gas", "ligands": {"nPr": "propyl"}, "about": "Each species is calculated as one uncharged molecule in vacuum, in its lowest form found, whatever its form in a real solid, liquid or vapour. Molecules are chosen to fill series, and some have never been made.", "series": ["β-Hydride elimination from nPr in M(nPr)4, in the gas", "β-Hydride elimination from X in SnX4, in the gas", "β-Hydride elimination from nPr in Sn(nPr)Z3, in the gas"], "method": {"program": "The DFT code, in Gaussian basis sets, with all electrons and scalar relativity (X2C).", "structures": "Shapes, conformers and spins were searched with the learned potential OrbMol-v2. The lowest few of each spin were then relaxed in PBE0-D3(BJ), which also gave the harmonic vibrations. That used x2c-TZVPPall on C and H, and the energies' basis on other atoms.", "energies": "Single points on those structures, each with a search for lower electronic states, in x2c-TZVPPall (quadruple zeta from K on) with added diffuse functions, and with no counterpoise correction. Open shells are unrestricted, and so is a singlet where that lowers it. Each species has the spin that is lowest in ωB97M-V, which is the main method. ωB97M(2) is a double hybrid.", "CCSD(T)": "On restricted Hartree–Fock orbitals, in x2c-TZVPPall, plus MP2's change on going to x2c-QZVPPall with added diffuse functions. Hf to Hg instead have cc-pwCVTZ-PP and cc-pwCVQZ-PP, with core potentials. The valence is correlated, with any shells just under it, and the rest is frozen. It isn't extrapolated to a complete basis.", "thermal_terms": "An ideal gas at 1 bar, of rigid rotors with PBE0-D3(BJ)'s unscaled harmonic vibrations. The entropy of modes under about 100 cm⁻¹ is damped by Grimme's formula. Only one conformer counts, so entropies and free energies of floppy molecules are rough. All the methods share these terms, and the spin–orbit shift.", "charges_and_bond_orders": "Intrinsic charges and spin populations come from the DFT code's own form of intrinsic atomic orbitals, and bond orders are Wiberg–Mayer indices in similar orbitals.", "spin_orbit_coupling": "Its shift is that of self-consistent two-component PBE0, in a triple-zeta basis with spin–orbit core potentials on heavy atoms. A light degenerate radical has its first-order lowering instead, and a free F, Cl or Br atom has its hydride's shift plus that lowering (an atom's from the DFT code's built-in PBE atom)."}, "check_against_measurements": "This kind of step is unchecked, as the check had no such case. On 16 measured enthalpies of reductive elimination (of H2, CH4, SiH4 or a halogen, mostly from groups 13 and 14), ωB97M-V is off by a mean of 11 kJ/mol (3.7%), and passes the marks that were set beforehand.", "check_of_the_search": "Of 139 random reactions that were searched again, with 2.5 times the effort and other random starts, 0 of 263 species and 2 of 32 saddles came out over 4 kJ/mol lower. The largest fall in a barrier was 41 kJ/mol (13%). The reaction enthalpies moved by a mean of 0.1 kJ/mol (0.04%). That leaves out 1 whose repeat hadn't ended.", "products_less_reactants": {"enthalpy_at_298_K_kJ_per_mol": {"ωB97M-V": 103.5, "PBE0-D3(BJ)": 111.4, "r²SCAN-D4": 101.6, "ωB97M(2)": 104.5, "CCSD(T)": 103.3}, "agreement": "The 5 values agree on its sign. They span 10 kJ/mol, or 10% of ωB97M-V's.", "its_parts_kJ_per_mol": {"ωB97M-V electronic energy": 120.8, "spin–orbit shift": 0.0, "PBE0-D3(BJ) zero-point energy": -19.1, "heating to 298 K": 1.7}, "PBE0-D3(BJ)_entropy_at_298_K_J_per_mol_K": 200, "ωB97M-V_Gibbs_energy_at_1_bar_kJ_per_mol": {"298 K": 44, "500 K": 2, "700 K": -40}, "D3(BJ)_dispersion's_part_of_PBE0's_value_kJ_per_mol": 23.9}, "barrier": {"path": "One step, in the reactant's spin, in which a hydrogen moves from the ligand's β carbon to the centre, through a four-membered ring. No other mechanism was searched, and one may be faster.", "search": "It's the lowest found in 48 tries with the learned potential OrbMol-v2, refined in PBE0-D3(BJ). Only the potential's own saddle, which lies close by, was followed downhill to both sides.", "check_against_measurements": "This reaction counts as unchecked, as the check had too few cases like it. A check on 9 measured activation energies (of β-hydride elimination from alkyls of B, Al and Ga, and of the decay of SiH4, Si2H6 and GeH4) missed its marks, as only 5 gave a saddle in PBE0. With ωB97M-V added for such saddles, 9 of the same cases give one, and ωB97M-V is off by a mean of 10 kJ/mol (6.3%), and most on Si2H6, whose saddle lies under its products. Its changes between like molecules are 83% off, and too few are clear for a verdict.", "from_the_separate_reactants_to_the_saddle_without_tunnelling": {"enthalpy_at_298_K_kJ_per_mol": {"ωB97M-V": 302.5, "PBE0-D3(BJ)": 292.0, "r²SCAN-D4": 277.7, "ωB97M(2)": 305.7, "CCSD(T)": 305.7}, "agreement": "The 5 values agree on its sign. They span 28 kJ/mol, or 9% of ωB97M-V's.", "its_parts_kJ_per_mol": {"ωB97M-V electronic energy": 321.9, "spin–orbit shift": 0.1, "PBE0-D3(BJ) zero-point energy": -19.2, "heating to 298 K": -0.3}, "PBE0-D3(BJ)_entropy_at_298_K_J_per_mol_K": 8, "ωB97M-V_Gibbs_energy_at_1_bar_kJ_per_mol": {"298 K": 300, "500 K": 298, "700 K": 294}, "D3(BJ)_dispersion's_part_of_PBE0's_value_kJ_per_mol": 0.4}, "saddle_in_PBE0-D3(BJ)": {"imaginary_wavenumber_cm⁻¹": 990, "breaking": [{"bond": "C–H", "length_Å": 1.449, "order": 0.41}, {"bond": "Sn–C", "length_Å": 2.552, "order": 0.27}], "forming": [{"bond": "Sn–H", "length_Å": 1.904, "order": 0.36}], "moving_hydrogen's_intrinsic_charge_e": -0.11, "centre's_intrinsic_charge_e": 1.16, "atoms_Å": "Sn 0.000 0.000 0.000; C 3.044 0.356 -1.820; C 1.762 0.143 -2.605; C 0.761 -0.742 -1.886; H 3.519 -0.597 -1.570; H 3.766 0.951 -2.381; H 2.849 0.881 -0.880; H 1.305 1.112 -2.821; H 2.006 -0.303 -3.576; H -0.127 -0.917 -2.499; H 1.193 -1.721 -1.659; C -1.738 -1.055 3.007; C -1.492 -2.056 1.892; C -0.150 -1.870 1.206; H -2.708 -1.211 3.483; H -0.971 -1.135 3.781; H -1.718 -0.028 2.630; H -1.576 -3.070 2.299; H -2.297 -1.965 1.152; H 0.664 -1.876 1.939; H 0.045 -2.683 0.502; C 2.823 0.348 2.139; C 1.513 1.007 2.534; C 0.727 1.535 1.346; H 3.374 -0.006 3.012; H 3.466 1.045 1.598; H 2.657 -0.516 1.487; H 0.902 0.297 3.098; H 1.724 1.833 3.222; H -0.166 2.077 1.663; H 1.320 2.227 0.744; C -3.089 1.842 0.179; C -2.171 1.213 -0.834; C -1.039 1.929 -1.307; H -3.767 1.119 0.636; H -2.519 2.335 0.967; H -3.675 2.612 -0.331; H -1.904 0.028 -0.043; H -2.691 0.604 -1.572; H -0.779 2.854 -0.807; H -0.789 1.858 -2.357"}}, "rates": {"method": "Transition-state theory for this one path, with no tunnelling or recrossing. It's capped where the step or its reverse would outrun the collisions of hard spheres 5 Å across. It's the forward rate alone, in the high-pressure limit, so a small molecule at a reactor's pressure can be far slower, and a surface far faster. The rates aren't checked against measurements, and an error of 10 kJ/mol changes one 8-fold at 300 °C. The methods share their entropies, whose error can be tenfold too, and isn't in the spread.", "200 °C": {"log10_of_the_rate_per_s": {"ωB97M-V": -19.9, "PBE0-D3(BJ)": -18.7, "r²SCAN-D4": -17.2, "ωB97M(2)": -20.2, "CCSD(T)": -20.2}, "spread_across_methods_in_powers_of_ten": 3.1, "in_ωB97M-V": {"set_by": "the saddle", "ΔH_kJ_per_mol": 303, "log10_of_the_prefactor_of_exp(−ΔH/RT)_per_s": 13.6}}, "300 °C": {"log10_of_the_rate_per_s": {"ωB97M-V": -13.9, "PBE0-D3(BJ)": -13.0, "r²SCAN-D4": -11.7, "ωB97M(2)": -14.2, "CCSD(T)": -14.2}, "spread_across_methods_in_powers_of_ten": 2.6, "in_ωB97M-V": {"set_by": "the saddle", "ΔH_kJ_per_mol": 304, "log10_of_the_prefactor_of_exp(−ΔH/RT)_per_s": 13.7}}, "400 °C": {"log10_of_the_rate_per_s": {"ωB97M-V": -9.7, "PBE0-D3(BJ)": -8.9, "r²SCAN-D4": -7.8, "ωB97M(2)": -10.0, "CCSD(T)": -10.0}, "spread_across_methods_in_powers_of_ten": 2.2, "in_ωB97M-V": {"set_by": "the saddle", "ΔH_kJ_per_mol": 304, "log10_of_the_prefactor_of_exp(−ΔH/RT)_per_s": 13.9}}}, "species": [{"species": "Sn(nPr)4", "name": "tetrapropyltin", "formula": "C12H28Sn", "spin": "singlet", "starts_relaxed": {"by the learned potential": 88, "by DFT, until clearly higher": 2}, "in_PBE0-D3(BJ)": {"bonds_to_the_centre": [{"ligand": "nPr", "count": 4, "distances_Å": {"Sn–C": 2.169}, "bond_order": 0.86, "relaxed_force_constant_N_per_m": 196, "ligand's_intrinsic_charge_e": -0.26}], "angles_degrees": {"C–Sn–C": [108, 110]}, "centre's_charge_e": {"intrinsic": 1.04, "Bader": 1.53}, "dipole_moment_D": 0.0, "highest_filled_level_eV": -6.94, "orbital_gap_eV": 6.72, "zero_point_energy_kJ_per_mol": 982.7, "entropy_at_298_K_J_per_mol_K": 595, "strongest_harmonic_infrared_bands_[cm⁻¹,km/mol]": [[3021, 166], [3039, 139], [3096, 99], [3104, 198], [3118, 144]], "atoms_Å": "Sn 0.000 0.000 0.000; C 1.374 1.394 -2.923; C 1.858 0.015 -2.509; C 0.776 -0.829 -1.848; H 1.037 1.976 -2.060; H 2.162 1.966 -3.416; H 0.531 1.322 -3.615; H 2.244 -0.505 -3.393; H 2.710 0.120 -1.830; H -0.068 -0.968 -2.530; H 1.155 -1.827 -1.612; C -1.402 -0.210 3.219; C -1.838 -1.243 2.194; C -0.732 -1.633 1.224; H -2.206 0.030 3.917; H -0.552 -0.572 3.803; H -1.093 0.724 2.740; H -2.198 -2.134 2.721; H -2.699 -0.859 1.638; H 0.122 -2.049 1.767; H -1.075 -2.411 0.537; C 3.184 -0.880 1.211; C 2.423 0.201 1.958; C 1.565 1.072 1.050; H 3.809 -1.471 1.883; H 3.834 -0.445 0.448; H 2.504 -1.570 0.703; H 1.794 -0.263 2.725; H 3.140 0.827 2.502; H 1.076 1.864 1.622; H 2.189 1.569 0.300; C -3.158 -0.303 -1.519; C -2.441 1.030 -1.649; C -1.610 1.389 -0.424; H -3.765 -0.522 -2.400; H -2.450 -1.128 -1.395; H -3.819 -0.309 -0.649; H -1.800 1.010 -2.536; H -3.183 1.814 -1.836; H -2.247 1.446 0.464; H -1.152 2.374 -0.543"}}, {"species": "SnH(nPr)3", "name": "hydridotripropyltin", "formula": "C9H22Sn", "spin": "singlet", "starts_relaxed": {"by the learned potential": 48, "by DFT, until clearly higher": 2}, "in_PBE0-D3(BJ)": {"bonds_to_the_centre": [{"ligand": "H", "count": 1, "distances_Å": {"Sn–H": 1.725}, "bond_order": 0.92, "relaxed_force_constant_N_per_m": 203, "ligand's_intrinsic_charge_e": -0.16}, {"ligand": "nPr", "count": 3, "distances_Å": {"Sn–C": 2.16}, "bond_order": 0.88, "relaxed_force_constant_N_per_m": 203, "ligand's_intrinsic_charge_e": -0.26}], "angles_degrees": {"C–Sn–C": [110, 111], "C–Sn–H": [108, 109]}, "centre's_charge_e": {"intrinsic": 0.94, "Bader": 1.5}, "dipole_moment_D": 0.73, "highest_filled_level_eV": -7.13, "orbital_gap_eV": 6.93, "zero_point_energy_kJ_per_mol": 754.3, "entropy_at_298_K_J_per_mol_K": 531, "strongest_harmonic_infrared_bands_[cm⁻¹,km/mol]": [[1870, 216], [3022, 83], [3036, 61], [3109, 121], [3117, 121]], "atoms_Å": "Sn 0.000 0.000 0.000; H -1.650 -0.066 0.499; C 2.371 -1.473 3.540; C 1.469 -1.455 2.315; C 1.265 -0.057 1.749; H 1.951 -0.861 4.342; H 3.358 -1.070 3.301; H 2.507 -2.485 3.927; H 1.897 -2.106 1.545; H 0.501 -1.898 2.573; H 0.825 0.601 2.503; H 2.227 0.384 1.472; C -1.210 1.333 -3.026; C -0.854 2.310 -1.919; C 0.322 1.855 -1.066; H -1.516 0.364 -2.620; H -0.355 1.156 -3.683; H -2.032 1.703 -3.640; H -0.626 3.285 -2.367; H -1.731 2.470 -1.283; H 1.214 1.723 -1.686; H 0.573 2.608 -0.315; C 2.888 -1.245 -1.515; C 1.570 -1.501 -2.226; C 0.399 -1.704 -1.274; H 2.852 -0.325 -0.924; H 3.714 -1.147 -2.221; H 3.129 -2.062 -0.830; H 1.356 -0.667 -2.902; H 1.678 -2.383 -2.868; H -0.520 -1.913 -1.827; H 0.578 -2.567 -0.626"}}, {"species": "propene", "name": "propene", "formula": "C3H6", "smiles": "C=CC", "spin": "singlet"}], "run_times": ["search over shapes, conformers and spins, with the learned potential OrbMol-v2, 3 runs (9 to 41 atoms): 18 to 1,353 s each on 4 vCPUs (AMD EPYC).", "PBE0-D3(BJ) relaxations and vibrations, in the DFT code, 2 runs (32 to 41 atoms): 435 to 585 s each on 16 vCPUs (AMD EPYC).", "single points in four functionals, with PBE0's charges and bond orders, in the DFT code, 3 runs (32 to 41 atoms): 211 to 395 s each on 16 vCPUs (AMD EPYC).", "PBE0-D3(BJ) relaxations and vibrations, in the DFT code (9 atoms): 12 s on 4 vCPUs (AMD EPYC).", "single points in four functionals, with PBE0's charges and bond orders, in the DFT code (9 atoms): 27 s on 4 vCPUs (AMD EPYC).", "PBE0 single points without and with spin–orbit coupling, in the DFT code, 2 runs (41 atoms): 34 to 38 s each on 16 vCPUs (AMD EPYC).", "CCSD(T) in a triple-zeta basis, and MP2 in a quadruple-zeta one, in the DFT code, 3 runs (32 to 41 atoms): 51 to 103 s each on one H200.", "PBE0 single points without and with spin–orbit coupling, in the DFT code (32 atoms): 36 s on 8 vCPUs (AMD EPYC).", "PBE0 single points without and with spin–orbit coupling, in the DFT code (9 atoms): 4 s on 4 vCPUs (AMD EPYC).", "CCSD(T) in a triple-zeta basis, and MP2 in a quadruple-zeta one, in the DFT code (9 atoms): 7 s on 8 vCPUs (AMD EPYC).", "search for the saddle point, with the learned potential OrbMol-v2 (41 atoms): 4,400 s on 4 vCPUs (AMD EPYC).", "PBE0-D3(BJ) saddle search and vibrations, in the DFT code (41 atoms): 288 s on 16 vCPUs (AMD EPYC)."]}